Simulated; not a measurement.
{"formula": "LaSF", "space_group": "P4/nmm", "property": "infrared spectrum", "method": {"name": "r²SCAN, from the harmonic vibrations at Γ and the Born charges", "program": "dft", "known_error": "In our tests of r²SCAN on 200 measured infrared and Raman lines of 41 crystals, half of the frequencies were within 1.6% and nine in ten within 7%, soft ones worst, but no intensity was compared with a measurement."}, "notes": ["By symmetry, the optical modes are 2A1g + B1g + 3Eg, seen in Raman spectra alone; and 2A2u + 2Eu, seen in infrared spectra alone.", "The lines are at their harmonic, transverse frequencies. Stability away from Γ wasn't calculated. Intensities are areas, averaged over directions and for a mole of the formula as it's written. A relative one has the largest as 100, and is null where symmetry forbids the line. Brackets give the direction of the field that is absorbed. Only the main shares of the kinetic energy are given. A line with no motion named may still stretch bonds.", "The remaining notes are on the crystal's structure and ground state.", "The gap in r²SCAN is typically 20 to 30% too narrow, by our tests."], "caution": "The crystal's structure or ground state is in some doubt; see the notes after the results.", "values": {"infrared_active_lines": 4, "strongest_line_cm-1": 187, "its_intensity_km_per_mol": 943, "total_intensity_km_per_mol": 1440, "highest_polar_longitudinal_frequency_cm-1": 395, "lines": [{"frequency_cm-1": 90, "symmetry": "Eg", "relative_intensity": null, "raman_active": true, "kinetic_energy": "La 95%"}, {"frequency_cm-1": 163, "symmetry": "A1g", "relative_intensity": null, "raman_active": true, "kinetic_energy": "La 99%"}, {"frequency_cm-1": 182, "symmetry": "A2u (∥ c)", "relative_intensity": 44, "raman_active": false, "kinetic_energy": "S 50%, La 27%, F 23%"}, {"frequency_cm-1": 187, "symmetry": "Eu (⊥ c)", "relative_intensity": 100, "raman_active": false, "kinetic_energy": "S 59%, La 26%"}, {"frequency_cm-1": 205, "symmetry": "Eu (⊥ c)", "relative_intensity": 1, "raman_active": false, "kinetic_energy": "F 75%, S 24%", "motion": "stretches La–F"}, {"frequency_cm-1": 217, "symmetry": "Eg", "relative_intensity": null, "raman_active": true, "kinetic_energy": "S 89%"}, {"frequency_cm-1": 247, "symmetry": "B1g", "relative_intensity": null, "raman_active": true, "kinetic_energy": "F 100%", "motion": "stretches La–F"}, {"frequency_cm-1": 253, "symmetry": "A1g", "relative_intensity": null, "raman_active": true, "kinetic_energy": "S 99%"}, {"frequency_cm-1": 278, "symmetry": "Eg", "relative_intensity": null, "raman_active": true, "kinetic_energy": "F 93%", "motion": "stretches La–F"}, {"frequency_cm-1": 339, "symmetry": "A2u (∥ c)", "relative_intensity": 8, "raman_active": false, "kinetic_energy": "F 67%, S 33%", "motion": "stretches La–F"}]}, "structure": {"origin_choice": 2, "cell": {"a": 4.055, "c": 6.972}, "sites": [["La", "2c", 0.25, 0.25, 0.2299], ["S", "2c", 0.25, 0.25, 0.6517], ["F", "2a", 0.75, 0.25, 0]], "relaxed_in": "r²SCAN", "starting_structure": "a measured one from the Crystallography Open Database"}, "ground_state": {"method": "r²SCAN", "program": "dft", "energy_above_hull_meV_per_atom": 0, "magnetic_order": "none"}, "notes_on_the_results": {"notes": ["The Born charges, as means over directions and each element's atoms, are 4.20 for La, −2.45 for S and −1.75 for F.", "The remaining notes are on the crystal's structure and ground state.", "Learned potentials relaxed some other structures of this formula and put them higher, and DFT didn't calculate them, so one may still be lower."]}, "run_times": {"this_property": ["r²SCAN DFPT Γ-point phonons, permittivity and Born charges with their ground state (6 atoms, 128 k-points, 128-point k-mesh for the density and further k-points of its own for the field's response): 39 s on 4 vCPUs (AMD EPYC)."]}}